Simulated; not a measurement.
{"property": "binding of a point defect to a dislocation", "host": "GaP", "host_structure": "zinc-blende", "dislocation": "30° Shockley partial", "burgers_vector": "1/6⟨112⟩, 2.23 Å long", "line": "⟨110⟩", "glide_plane": "{111}", "core": "Ga core", "form": "glide set, with its core atoms paired along the line", "defect": "interstitial Be", "series": ["Interstitials at the 30° Shockley partial (Ga core) in GaP, by defect", "Interstitial Be at the dislocations of GaP, by dislocation"], "definition": "The defect's energy in the perfect crystal less that at its best place found at the core, each over the same cell without it, so that a positive value means attraction. The defect is defined by the atoms added and removed, and may take any shape. The main value has the Fermi level at the middle of each method's own gap, and on each side the charge that HSE06 makes stable there, among those found. The cores' own bands keep their filling.", "cell": "A periodic cell of 576 atoms, 15.4 Å long along the line, has two straight dislocations of opposite sign, joined by a ribbon of intrinsic stacking fault. Each lies 19 Å from the nearest other, and the cell was strained to cancel its mean stress, except along the line. The two cores are chemically unlike, and can carry opposite charges, which shifts each one's electrostatic potential. One dislocation takes the defect.", "method": "Plane-wave PAW DFT in our DFT code, at 0 K, with no vibrations or spin–orbit coupling. Every run has a cutoff of 330 eV (the middle of its fade, and below the program's default for many elements) and Gaussian smearing of 0.01 eV. r²SCAN relaxed the structures, at its own lattice. The values in HSE06 and a dielectric-dependent r²SCAN hybrid (10.7% exact exchange, which is 1/ε∞ in r²SCAN) are single points on those. Each supercell's energy follows our DFT code's search for lower electronic states, magnetic ones included. The reference is a perfect supercell of 576 atoms with the same length along the line. Forces are under 0.02 eV/Å, at the k-point (¼, ¼, ¼). Charged cells have Kumagai and Oba's correction, with r²SCAN's static permittivity (a mean of 11.4), and the two cells are aligned by the potential at the atoms farthest from the cores. A charge counts only where our own test finds its carriers bound to the defect, and not spread through the cell or along a core. A carrier that only a hybrid's own relaxation would trap is missed.", "search": "At the core the learned potential PET-MAD made 96 relaxations, from unlike hollows and other places and from random leaps. At each charge of the main search another learned potential relaxed 76 starts. In 112 more in all, the interstitial had changed places with a near atom. DFT relaxed 27 structures: the lowest of those, and at other charges its own lowest and some with a bond opened. The perfect crystal was searched likewise, with 10 in DFT.", "known_errors": "This kind of calculation missed its small check against measurements. In Si, r²SCAN binds neutral O 44% and neutral B 90% more strongly than measured, and neutral Au 53% more weakly, though measurements average over sites. A weaker check of sites, mostly against images of nitride alloys, passed with 9 of 10: in eight cases in GaN, AlN and diamond (four from one experiment) r²SCAN puts the solute on the observed side of the core, as its size alone would, and in GaN it picks the dislocation that gathers more Al, but not the one that gathers more Mg. Binding energies in other hosts, and the charge levels, are unchecked. In 15 repeats, a cell with 1.8 times the atoms changed r²SCAN's binding by 0.025 eV (3%) on average, and by up to 0.08 eV (20%) for a charged dopant in GaAs. In 5, a longer line changed it by 0.016 eV (1%) on average. In 29 random cases, two searches from different seeds, one twice as wide and neither with exchanges of atoms, gave main values within 0.05 eV in 25. For a vacancy and an interstitial in SiC they differed by 0.6 and 0.7 eV (19 and 66%). In 6 cases the energy at some charge differed by over 0.1 eV, so the other charges and the levels are less sure. On 67 bindings in 14 semiconductors, r²SCAN in VASP differed by 0.024 eV (2%) on average, and at most by 0.18 eV (43%), for Cu in InP. That leaves out five in which VASP ended in another spin state, and those in which it gave no value. In 58 tests of r²SCAN, PBEsol and RPBE on small cells, these settings gave forces within 0.5% of those at 600 eV with the default cores.", "charge": {"at_the_core": 0, "in_the_perfect_crystal": 2}, "binding_energy_eV": {"r²SCAN": 1.33, "HSE06": 1.28, "dielectric-dependent r²SCAN hybrid": 1.22}, "by_charge": {"+2": {"r²SCAN at the core": "3 P at 2.11–2.12 Å, 0.0 μB", "r²SCAN in the perfect crystal": "4 P + 6 Ga at 2.30–2.84 Å, 0.0 μB", "binding_eV": {"r²SCAN": 1.18, "HSE06": 1.2}}, "+1": {"r²SCAN at the core": "4 P at 2.17–2.30 Å, 1.0 μB", "r²SCAN in the perfect crystal": "4 P + 6 Ga at 2.30–2.83 Å, 1.0 μB", "binding_eV": {"r²SCAN": 1.17}}, "0": {"r²SCAN at the core": "4 P at 2.18–2.29 Å, 0.0 μB", "r²SCAN in the perfect crystal": "4 P + 1 Ga at 2.11–2.37 Å, 0.0 μB", "binding_eV": {"r²SCAN": 1.56, "HSE06": 1.71}}, "−2": {"r²SCAN at the core": "changes the other dislocation's bonds, probably by passing carriers to it", "r²SCAN in the perfect crystal": "leaves electrons in a band"}}, "charge_levels": {"about": "Transitions between the charges that count, in eV above the perfect crystal's valence edge, so with no shallow, hydrogen-like ones. HSE06 has only the charges that r²SCAN makes stable, or nearly so, in or near its gap, at the core or in the crystal. The core's are given only within the window in which the clean core stays neutral, as judged by the clean array's bands and by opening a bond to trap two carriers.", "r²SCAN": {"crystal's_gap": 1.85, "in_the_perfect_crystal": {"+2/0": 1.04}, "window": [0.42, 1.47], "at_the_core": {"+2/0": 0.85}, "binding_eV_with_the_Fermi_level_at_the_window's_ends": [1.18, 1.56]}, "HSE06": {"crystal's_gap": 2.23, "in_the_perfect_crystal": {"+2/0": 1.33}, "window": [0.71, 1.96], "at_the_core": {"+2/0": 1.08}, "binding_eV_with_the_Fermi_level_at_the_window's_ends": [1.2, 1.71]}}, "by_place": {"about": "r²SCAN's binding at each unlike place that it relaxed, with the charge +2 there and in the perfect crystal.", "columns": ["x from the core's middle (Å)", "y", "the clean site's volume (% over the crystal's)", "nearest atoms", "binding (eV)"], "rows": [[0.1, 0.8, 2.0, "3 P at 2.11–2.12 Å", 1.18], [0.1, 0.8, 1.7, "3 P + 1 Ga at 2.14–2.25 Å", 1.0], [-1.0, 3.8, -1.2, "4 P at 2.17–2.21 Å", 0.84], [1.0, 2.5, -0.3, "3 P + 4 Ga at 2.17–2.65 Å"], [0.4, -0.1, 3.8, "3 P + 1 Ga at 2.12–2.41 Å"], [-0.3, -0.2, 3.9, "3 P + 1 Ga at 2.12–2.43 Å"], [-1.5, 1.8, 1.0, "3 P + 2 Ga at 2.11–2.56 Å"], [-0.1, -1.1, 3.8, "3 P + 3 Ga at 2.19–2.64 Å"], [-1.1, 3.8, -1.0, "4 P at 2.15–2.32 Å"]]}, "structures_in_r²SCAN": {"about": "Of the main states. Atoms are given in Å from the guest, with z along the line, and at the core y normal to {111}. The crystal's nearest neighbours are 2.36 Å apart. An interstitial's clean site is the six nearest atoms of the clean cell. A Löwdin charge depends on its basis, and suits only a comparison of the two places.", "clean_core": {"period_ang": 7.71, "in_7.71_ang_of_line": {"rings_of_3_4_5_or_7_atoms": {"5": 3}, "atoms_without_their_four_usual_neighbours": {"Ga bonded to 1 Ga and 3 P": 2}}, "shortest_and_longest_bonds_ang": {"Ga–P": [2.32, 2.46], "Ga–Ga": [2.48, 2.48]}, "least_and_greatest_bond_angle_deg": [88, 128]}, "at_the_core": {"ang_from_the_core's_middle": 3.9, "side": "the extra half-plane's (compressed)", "clean_site's_Voronoi_volume_percent_over_the_crystal's": -1.0, "nearest_atoms": "4 P at 2.18–2.29 Å", "host_atoms_that_moved_over_0.3_bonds": 2, "Lowdin_charge_e": 1.39, "moment_added_to_the_cell_muB": 0.0, "atoms": ["Be 0.00 0.00 0.00", "P -2.02 -0.79 0.13", "P 0.01 2.18 -0.02", "P 1.01 -0.70 1.83", "P 1.04 -0.71 -1.91", "Ga 1.08 -2.75 -0.07", "Ga -3.22 -0.08 -1.76", "Ga 3.25 -0.03 1.75", "Ga -2.01 -3.14 0.20", "Ga -1.09 3.07 1.87", "Ga 2.17 3.07 -0.12", "Ga -1.09 3.08 -1.87", "Ga -3.22 -0.09 2.04", "Ga 0.01 0.07 3.84", "Ga 0.01 0.08 -3.86", "Ga 3.26 -0.03 -2.12", "Ga 1.09 -2.93 2.72", "Ga 1.12 -2.92 -2.86"]}, "in_the_perfect_crystal": {"nearest_atoms": "4 P + 6 Ga at 2.30–2.84 Å", "host_atoms_that_moved_over_0.3_bonds": 0, "Lowdin_charge_e": 1.51, "moment_added_to_the_cell_muB": 0.0, "charge_correction_eV": 0.27, "atoms": ["Be 0.00 0.00 0.00", "P 2.17 0.77 0.00", "P -0.01 -2.30 0.00", "P -1.09 0.77 -1.88", "P -1.09 0.77 1.88", "Ga 2.30 -1.63 0.00", "Ga 1.15 1.64 2.00", "Ga 1.15 1.64 -2.00", "Ga -1.16 -1.63 2.00", "Ga -1.16 -1.63 -2.00", "Ga -2.32 1.64 0.00"]}}, "run_times": ["r²SCAN relaxation of the host alone in the dipole's cell, with a search for lower electronic states, in our DFT code (576 atoms): 46 s on one H200.", "a search of a defect's sites and shapes, with the learned potential PET-MAD, 2 runs (576 atoms): 325 to 524 s each on 16 vCPUs (AMD EPYC).", "r²SCAN relaxation of the defect in the dipole's cell, with a search for lower electronic states, in our DFT code, 27 runs (577 atoms): 42 to 125 s each on one H100.", "relaxations with a learned potential, and not DFT, 12 runs (577 atoms): 8 to 18 s each on one shared H100.", "r²SCAN relaxation of the host after the guest has left, in the dipole's cell, with a search for lower electronic states, in our DFT code, 6 runs (576 atoms): 45 to 86 s each on one H100.", "HSE06 single point of the defect in the dipole's cell, with a search for lower electronic states, in our DFT code, 2 runs (577 atoms): 89 to 95 s each on one H100.", "HSE06 single point of the host alone in the dipole's cell, with a search for lower electronic states, in our DFT code (576 atoms): 86 s on one H100.", "r²SCAN relaxation of carriers that the clean core traps, in the dipole's cell, with a search for lower electronic states, in our DFT code, 2 runs (576 atoms): 43 to 76 s each on one H100.", "HSE06 single point of carriers that the clean core traps, in the dipole's cell, with a search for lower electronic states, in our DFT code (576 atoms): 87 s on one H100.", "dielectric-dependent r²SCAN hybrid single point of the defect in the dipole's cell, with a search for lower electronic states, in our DFT code (577 atoms): 118 s on one H100.", "dielectric-dependent r²SCAN hybrid single point of the host alone in the dipole's cell, with a search for lower electronic states, in our DFT code (576 atoms): 116 s on one H200.", "r²SCAN relaxation of the host alone in the perfect supercell, with a search for lower electronic states, in our DFT code (576 atoms): 35 s on one H200.", "r²SCAN relaxation of the defect in the perfect supercell, with a search for lower electronic states, in our DFT code, 10 runs (577 atoms): 41 to 105 s each on one H100.", "HSE06 single point of the defect in the perfect supercell, with a search for lower electronic states, in our DFT code, 3 runs (577 atoms): 87 to 101 s each on one H100.", "HSE06 single point of the host alone in the perfect supercell, with a search for lower electronic states, in our DFT code (576 atoms): 79 s on one H200.", "dielectric-dependent r²SCAN hybrid single point of the defect in the perfect supercell, with a search for lower electronic states, in our DFT code (577 atoms): 122 s on one H100.", "dielectric-dependent r²SCAN hybrid single point of the host alone in the perfect supercell, with a search for lower electronic states, in our DFT code (576 atoms): 112 s on one H200."]}